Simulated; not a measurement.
{"material": "amorphous In₉₅Sn₅ oxide", "family": "amorphous oxide semiconductors", "design": {"base": "In", "second": "Sn", "second_percent": 5, "third": null, "third_percent": 0, "fourth": null, "fourth_percent": 0}, "nominal_atomic_percent": {"In": 37.62, "O": 60.4, "Sn": 1.98}, "method": "The learned potential PET-MAD-S 1.6 cooled 6 melts of about 101 atoms (starting temperature 3200 to 3600 K) at 73 to 210 K/ps, with its pressure corrected to DFT's, to 45% of their starting temperature, and then to 300 K in a few ps. r²SCAN+rVV10 then relaxed each glass's atoms and volume at 0 K. Springs kept the hot anions from pairing. So fast a quench leaves more disorder than a real glass has, and the composition may really crystallise or unmix. VASP then calculated the cells in r²SCAN+rVV10 at one k-point, without spin. A cell counts as relaxed if no force is over 0.15 eV/Å. A learned potential proposes how the ions follow a strain or a field, and directions in which it slides are pinned. That can leave one cell's modulus a fifth too high. The moduli are Voigt's averages, an upper bound. Neighbours are counted within 1.32 times the cation's usual distance to its three nearest anions, and their means are over the cations. The mean bond length averages each kind of bond's median. The formation energy is from the elements' crystals and molecules, whose runs had their own cutoff and k-meshes, with no correction. The electrons' responses are plain r²SCAN's. ε∞ is from our DFT code, by perturbation theory on a 3×3×3 mesh, with the cells as VASP had relaxed them. The ions' part of κ is VASP's, with Born charges from a finite field at one k-point. The spectrum is VASP's, of independent electrons on a 3×3×3 mesh, with the empty bands raised by HSE06's shift. Tauc's line is fitted where α is 30,000 to 200,000 per cm, and no gap is given where it ends well below the cells' lowest transitions. The index is at 633 nm, from our DFT code's ε∞, with that spectrum's dispersion.", "check_against_measurements": {"summary": "Against measurements on dense films and bulk glasses of oxides and oxynitrides, this method's mean error, and its root-mean-square error in a change, were: density 1% low and 5% (45 cases); Young's modulus 18% low and 21% (29 cases); index 1% high and 3% (34 cases); dielectric constant κ 3% low and 37% (76 cases); Tauc gap 13% low and 23% (31 cases, and 1 with no value). Over amorphous materials of all sorts, they were 1% high and 2% for 50 bond lengths, and 1% high and 13% for 53 coordination numbers. No formation energy or thermal conductivity was compared. Those cases had ε∞ from VASP's finite field at one k-point, so the index and κ with our DFT code's ε∞ haven't been compared with measurements.", "properties": {"density": {"bar": "met", "least_change_taken_as_resolved": "12%"}, "Young's modulus": {"bar": "missed, with an error in a change of 21% (23% among films), against a bar of 11% and 64% for predicting no change", "least_change_taken_as_resolved": "26%"}, "refractive index": {"bar": "missed, with an error in a change of 4.1% among films, against a bar of 3.5% and 19% for predicting no change", "least_change_taken_as_resolved": "7%"}, "dielectric constant κ": {"bar": "missed, with an error in a change of 37% (45% among films), against a bar of 15% and 90% for predicting no change", "least_change_taken_as_resolved": "57%"}, "mean bond length": {"bar": "missed, with an error in a change of 2.7% among films, against a bar of 2% and 22% for predicting no change", "least_change_taken_as_resolved": "4%"}, "mean coordination number": {"bar": "missed, with an error in a change of 13% (15% among films), against a bar of 10% and 69% for predicting no change", "least_change_taken_as_resolved": "17%"}}}, "density_g_per_cm3": {"mean": 6.89, "standard_error": 0.031, "cells": 6}, "youngs_modulus_gpa": {"mean": 114.651, "standard_error": 2.943, "cells": 6}, "refractive_index": {"mean": 2.221, "standard_error": 0.005, "cells": 4}, "static_dielectric_constant": {"mean": 17.787, "standard_error": 0.757, "cells": 4}, "mean_coordination": {"mean": 5.667, "standard_error": 0.026, "cells": 6}, "mean_bond_length_angstrom": {"mean": 2.157, "standard_error": 0.001, "cells": 6}, "formation_energy_ev_per_atom": {"mean": -1.775, "standard_error": 0.004, "cells": 6}, "reuss_lower_bound_on_youngs_modulus_gpa": 104.513, "neighbours": {"In": {"O": {"number": 5.658, "median_distance_angstrom": 2.163}}, "O": {"In": {"number": 3.525, "median_distance_angstrom": 2.163}, "Sn": {"number": 0.191, "median_distance_angstrom": 2.051}}, "Sn": {"O": {"number": 5.833, "median_distance_angstrom": 2.051}}}, "notes_on_the_results": {"remarks": ["1 of the 6 melts showed Bragg peaks at first, and ended amorphous only when cooled again, faster.", "HSE06's highest filled and lowest empty levels at Γ, which may be a defect's, lie 2.11, 2.01, 2.03, 1.78 eV apart in the cells. It puts the six levels on each side of the gap 1.05 eV further apart, on average, than r²SCAN does.", "No Tauc gap is given, since the fitted line ends below the cells' lowest transitions.", "The cells' own indices are 2.211, 2.216, 2.225, 2.233, and those cells' mean density is 6.897 g/cm³.", "These cells' mean spectrum absorbs at the index's wavelength (α is about 1,000 cm⁻¹), so that figure is the real part."]}, "run_times": ["r²SCAN response to a field in our DFT code, 4 runs (101 atoms): 33 to 48 s each on one H100."]}